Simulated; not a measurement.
{"formula": "Bi12TiO20", "space_group": "I23", "property": "an insulator's gap by GW with its levels iterated, and r²SCAN's screening held", "method": {"name": "evGW₀, starting from the crystal as relaxed in r²SCAN", "program": "VASP 6.6.1; our DFT code", "as_run": ["evGW₀, by VASP on top of our DFT code's G₀W₀, on the structure that r²SCAN relaxed in our DFT code, without spin–orbit coupling or phonons. The levels in G are iterated, while the orbitals and the screening stay r²SCAN's."], "by_quantity": ["band gap, least direct gap: evGW₀"], "in_general": "The quasiparticle levels are put back into the Green's function until they reproduce themselves, while the orbitals and the screening stay r²SCAN's. That suits s and p semiconductors, and fails where r²SCAN's bands are poor. Spin–orbit coupling and phonons are left out. On nine simple solids it missed measured gaps, with phonons' effect removed, by 0.1 eV on average and 0.4 at worst. Our DFT code calculates the first step and VASP the further cycles. Our own scripts extrapolate the first step in plane waves and k-points, add the cycles' change, and interpolate onto denser bands."}, "notes": ["evGW₀, by VASP on top of our DFT code's G₀W₀, on the structure that r²SCAN relaxed in our DFT code, without spin–orbit coupling or phonons. The levels in G are iterated, while the orbitals and the screening stay r²SCAN's.", "Spin–orbit coupling on Bi can narrow the gap by tenths of an eV or more where its p or d states form a band edge, above all a degenerate one."], "values": {"band_gap_by_evGW₀_in_eV": 3.81, "least_direct_gap_by_evGW₀_in_eV": 4.23}, "structure": {"cell": {"a": 10.217}, "sites": [["Bi", "24f", 0.0159, 0.1769, 0.3189], ["Ti", "2a", 0, 0, 0], ["O", "8c", 0.1932, 0.1932, 0.1932], ["O", "8c", 0.3967, 0.3967, 0.3967], ["O", "24f", 0.0125, 0.3667, 0.7478]], "relaxed_in": "r²SCAN", "starting_structure": "a calculated one from the Materials Project"}, "notes_on_the_results": {"notes": ["Band gap by evGW₀: 3.81 eV, indirect, from Γ to H. The least direct gap is 4.23 eV, at a point near k = (0.6, 0, 0). Here k is in the reciprocal axes of the conventional cell.", "Between the two edge states r²SCAN gives a gap of 2.86 eV, one step of GW from it gives 3.72 and evGW₀ gives 3.81.", "One step keeps only the share Z of the correction, 0.76 at the top and 0.82 at the bottom, and iterating the levels restores part of the rest.", "Convergence: the first step is our DFT code's, extrapolated in its k-mesh and basis, with a remainder that is fitted to higher cutoffs in small cells. What the cycles add to it is VASP's, on 2 k-points with the screening cut off at 100 eV. The numerical error is about ±0.13 eV, its largest part from the first step's extrapolations."], "on_the_method": {"caveats": ["The numerical error is about ±0.13 eV, its largest part from the first step's extrapolations."], "uncertainty_of_the_calculation": {"band gap": "0.13 eV"}}}, "run_times": {"this_calculation": ["Our DFT code, G₀W₀@r²SCAN quasiparticle energies with their ground state, 4 runs (33 atoms): from 2.2 min (1 k-point, 1,507 bands, 105 eV screening cutoff) to 12 min (16 k-points, 1,367 bands, 100 eV screening cutoff) on 16 vCPUs, summing to 25 min.", "Our DFT code, G₀W₀@r²SCAN quasiparticle energies with their ground state (33 atoms, 1 k-point, 1,367 bands, 100 eV screening cutoff): 2.6 min on 4 vCPUs (AMD EPYC).", "Our DFT code, G₀W₀@r²SCAN quasiparticle energies with their ground state (33 atoms, 1 k-point, 5,280 bands, 260 eV screening cutoff): 11 min on 60 vCPUs (Intel Xeon).", "Our DFT code, r²SCAN single point with band energies (33 atoms, 3×3×3 k-mesh, bands at 1 k-point): 26 s on 4 vCPUs (AMD EPYC)."]}}